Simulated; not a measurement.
{"reaction": "[Au(C₃H₄N₂)(OH)] + C₃H₃N₂⁻ ⇌ [Au(C₃H₃N₂)₂]⁻ + H₂O", "what": "Binding of C₃H₃N₂⁻, to give Au(I) with 2 × imidazole, at a net charge of −1", "ligand": {"name": "imidazole", "as_a_neutral_molecule": "C₃H₄N₂", "SMILES_without_its_movable_protons,_and_with_its_donors_numbered": "c1c[n-:1]c[n:2]1"}, "about": "An equilibrium in water at 25 °C and infinite dilution, of the sort that decides what wet etches, cleans and polishes dissolve and keep in solution. A complex here has one central atom, and is given in its lowest form found, with whatever number of bound waters that has. Ions and ligands are crossed to fill series, so many of these species would really precipitate, polymerise or react further, or form too slowly to be seen, and none of that is considered.", "series": ["Binding of C₃H₃N₂⁻, to give M(I) with 2 × imidazole, at a net charge of −1", "Binding of L, with a charge of −1, to give Au(I) with 2 × L, at a net charge of −1", "Binding of C₃H₃N₂⁻, to give Au(I) with n × imidazole, at a net charge of +1 − n"], "method": {"solvent": "There are two models of the water, both inside a continuum. The fuller one gives each solute 12 explicit outer waters, beyond any that are bound to its centre. The other has no outer waters. The continuum has no hydrogen bonds, and hydrates small or highly charged ions too weakly, so without outer waters a reaction that neutralises charge is often too favourable by many powers of ten.", "structures": "The learned potential OrbMol-v2, with a cheap continuum and corrections from DFT, searched the number of bound waters, the donors, the protons' places, the shape and the conformation. The lowest forms were then relaxed in B3LYP-D4 by PySCF, in C-PCM water with SMD's radii, with def2-SVP on H to F, def2-TZVP on heavier atoms (less the main groups' f functions), and diffuse functions on N, chalcogens and halogens. They were ranked by their free energy in ωB97M-V, the main method, less 8 kJ/mol for each bound water, which is our estimate of its gain from outer waters. The lowest was given outer waters, as were any close second and any likely form with one or two more bound waters, which may last only among outer ones. The lowest of those was then taken, by that method and the potential's vibrations, or by DFT's own where those were in doubt. It's used in every method. The model with no outer waters uses the form from which that cluster was begun, which needn't be its own lowest. Except under its clusters, a species is described below as it is with no outer waters.", "outer_waters": "The learned potential searched about 250 arrangements of the outer waters on that form, and B3LYP-D4 relaxed the whole of the likeliest cluster in which the solute keeps its protons and ligands. Its vibrations are from one-sided differences of DFT's forces, less the potential's estimate of their anharmonic error. A solute X has the chemical potential of X(H₂O)₁₂, less that of (H₂O)₁₂ at a twelfth of the liquid's concentration. One minimum so stands for the liquid's many arrangements. Bound waters may come off as it relaxes, which leaves more than 12 outer ones, and those further ones are subtracted at water's own chemical potential. The solute's conformation isn't searched again among the waters, so it may keep an inner hydrogen bond that they would really open. A free ligand, or an ion with only water's ligands, usually has the mean of two or three independent searches. Any CCSD(T) value with outer waters is ωB97M-V's, plus what CCSD(T) changes in the reaction without them, in which each proton is for this counted as H₃O⁺ less H₂O. There is none if a species has another form among the waters.", "free_energies": "All methods share the terms for nuclear motion: a rigid rotor with B3LYP-D4's unscaled harmonic vibrations, from differences of its forces, with Grimme's free-rotor entropy for modes under about 100 cm⁻¹. Small imaginary wavenumbers, which waters' nearly free turns often give, count as real. The terms include the spin's multiplicity and the symmetry number, which for a complex and its clusters is that of its donors on the nearest ideal polyhedron, halved if it's chiral and its ligand isn't. A linear complex has the whole molecule's, if that is larger. Other forms, conformers and orbital degeneracy aren't counted. Solutes are at 1 mol/L, and water is the pure liquid.", "energies": "Final energies are single points by PySCF, in the def2-TZVPD basis with density fitting, in SMD's continuum of water at 25 °C, with SMD18's radii for Br and I and at least 2 Å for each metal. Elements past Kr have def2's scalar-relativistic core potentials, and there is no other relativity, no spin–orbit coupling and no counterpoise correction. The second continuum is C-PCM, with 1.2 times the van der Waals radii (1.32 Å for H, and at least 2.4 Å for metals) and no surface tensions. The values in a vacuum are on the same structures. There most ions with two or more negative charges don't bind their last electrons, which only the basis holds in. CCSD(T) is a composite estimate of its basis limit in a vacuum, with ωB97M-V's solvation energy added: Hartree–Fock in quadruple zeta, MP2's correlation extrapolated from triple and quadruple zeta (both by PySCF), and Psi4's DLPNO-CCSD(T) less its local MP2 in triple zeta, with its normal cut-offs, but for a tight one on pairs and looser ones on triples. The bases are jun-cc-pV(n+d)Z for H, B to F and Al to Cl, cc-pwCVnZ for the d block, and aug-cc-pwCVnZ less its highest diffuse shell for the heavier p block, with core potentials from Cu on. The d block's outer cores and the heavier p block's d shells are correlated, and other cores are frozen. On 14 small reactions of ours, the local approximation was 0.014 eV (0.6% of their mean size) from canonical CCSD(T) on average, and at most 0.04 eV (3%), and bound every complex a little too weakly. ωB97M-V was repeated in def2-QZVPPD, as a check of the basis. Psi4 repeated ωB97M-V as a second code, with PCMSolver's IEF-PCM on the same spheres, in the median of five tilings. It began from PySCF's orbitals in a small basis, and took from PySCF SMD's surface tensions and any core potentials' integrals.", "water": "With outer waters, a water molecule's chemical potential is the step from (H₂O)₁₂ to (H₂O)₁₃, by the means of about 16 searches of each. Without them, it's that of one molecule in the continuum, at 55.34 mol/L.", "properties": "Charges, spins and Wiberg's bond orders are of ωB97M-V's orbitals in SMD, in intrinsic atomic orbitals that are built on the free atoms' Hartree–Fock orbitals. The frontier levels are that calculation's too, where the lowest empty one is often a diffuse state, and the dipole is about the centre of mass.", "tests": "Of 464 species that were searched again with twice the starts, 13 came out over 14 kJ/mol lower with outer waters, which is 2.5 powers of ten in a constant, and 13 as much higher. The largest fall was 25 kJ/mol. Of 925 searches of outer waters on ions that had several, 1 ended over 25 kJ/mol above their middle one, or the lower of two. Such a stray is left out, but wouldn't be noticed in a complex with a ligand, which nearly always has only one. In 189 reactions with no outer waters, ωB97M-V/def2-QZVPPD was 2.9 kJ/mol from the main method on average (4.2% of their free energies' mean size). In 189 reactions with no outer waters, ωB97M-V by Psi4 was 0.9 kJ/mol from the main method on average (1.3% of their free energies' mean size).", "runs": "The runs below include those on rival forms, whose warnings needn't apply to the forms that are used."}, "results": [{"model": "with 12 outer waters", "equation": "[Au(C₃H₄N₂)(OH)] + C₃H₃N₂⁻ ⇌ [Au(C₃H₃N₂)₂]⁻ + H₂O", "known_error": "Against 553 binding constants that were measured, or follow from measured constants, ωB97M-V's values with 12 outer waters were 2.5 powers of ten off on average (50% of their mean size), with a mean error of +1.8. The other methods' average misses were: PBE0-D3(BJ) 3.3, r²SCAN-D4 2.9, CCSD(T) 2.5 (on 131). Between like-charged cases that differ only in the ion or the ligand, the 2741 changes were off by 67% of their measured mean size, and 92% of the 1754 of a power of ten or more had the right sign. Within one oxidation state, the 2708 changes were off by 67% of their measured mean size, and 92% of the 1736 of a power of ten or more had the right sign. The check of ωB97M-V, whose marks were 2 powers of ten, 50% and 85%, was missed. For the 270 with a ligand that we class, like this one, as binding by one donor, the mean error was +0.3, with a standard deviation of 1.9. For the 16 with this case's charges, the mean error was −0.1, with a standard deviation of 2.0. For the 24 with this ligand, the mean error was +1.0, with a standard deviation of 1.2. Too few have this ion to give an error for those.", "scatter": "Independent searches of one solute's outer waters scatter by about 6 kJ/mol, which here is a standard deviation of about 1.5 in the value.", "log₁₀ K of binding": {"ωB97M-V": 9.6, "PBE0-D3(BJ)": 10.6, "r²SCAN-D4": 9.7, "CCSD(T)": 10.6}, "agreement": "The 4 methods agree in sign, and span 1.0, or 10% of ωB97M-V's value. They share the structures and the model of the water, whose errors aren't in that spread."}, {"model": "with no outer waters", "equation": "[Au(C₃H₄N₂)(OH)] + C₃H₃N₂⁻ ⇌ [Au(C₃H₃N₂)₂]⁻ + H₂O", "known_error": "Against 553 binding constants that were measured, or follow from measured constants, ωB97M-V's values with no outer waters were 9.3 powers of ten off on average (185% of their mean size), with a mean error of +9.3. The other methods' average misses were: PBE0-D3(BJ) 10.0, r²SCAN-D4 10.1, LC-ωPBE-D3(BJ) 10.4, CCSD(T) 9.1 (on 188). Between like-charged cases that differ only in the ion or the ligand, the 2741 changes were off by 121% of their measured mean size, and 93% of the 1754 of a power of ten or more had the right sign. Within one oxidation state, the 2708 changes were off by 120% of their measured mean size, and 93% of the 1736 of a power of ten or more had the right sign. The check of ωB97M-V, whose marks were 2 powers of ten, 50% and 85%, was missed. For the 270 with a ligand that we class, like this one, as binding by one donor, the mean error was +6.9, with a standard deviation of 5.1. For the 16 with this case's charges, the mean error was +8.7, with a standard deviation of 4.2. For the 24 with this ligand, the mean error was +1.2, with a standard deviation of 1.1. Too few have this ion to give an error for those.", "log₁₀ K of binding": {"ωB97M-V": 10.4, "PBE0-D3(BJ)": 11.0, "r²SCAN-D4": 10.3, "LC-ωPBE-D3(BJ)": 10.6, "CCSD(T)": 11.5}, "agreement": "The 5 methods agree in sign, and span 1.2, or 12% of ωB97M-V's value. They share the structures and the model of the water, whose errors aren't in that spread.", "in_another_continuum": {"ωB97M-V in C-PCM": 12.2}, "repeats": {"ωB97M-V": 10.43, "ωB97M-V/def2-QZVPPD": 10.57, "ωB97M-V by Psi4": 10.43}}], "free_energy's_parts_kJ_per_mol": {"ωB97M-V energy in a vacuum": -213.2, "ωB97M-V SMD solvation": 133.6, "B3LYP-D4 nuclear motion, with spin and symmetry": 20.0, "total with no outer waters": -59.6, "ωB97M-V change to the model with outer waters": 4.9, "total with 12 outer waters": -54.7}, "species": [{"species": "[Au(C₃H₄N₂)(OH)]", "spin": "singlet", "coordination_number": 2, "shape": "linear", "opposite_each_other": ["OH and ring N of C₃H₄N₂"], "bonds_to_the_centre": [{"donor": "ring N of C₃H₄N₂", "B3LYP-D4_lengths_Å": [2.03], "ωB97M-V_bond_orders": [0.39]}, {"donor": "OH", "B3LYP-D4_lengths_Å": [2.013], "ωB97M-V_bond_orders": [0.42]}], "ωB97M-V_charges_e": {"Au": 0.46, "C₃H₄N₂": 0.24, "OH": -0.71}, "the_ligands'_movable_protons_are_on": {"ring N": 1}, "most_positive_proton": {"on": "N", "ωB97M-V_charge_e": 0.379, "B3LYP-D4_bond_length_Å": 1.019}, "ωB97M-V_levels_eV": {"highest filled": -9.331, "lowest empty": 1.073}, "ωB97M-V_dipole_D": 14.26, "ωB97M-V_SMD_solvation_energy_kJ_per_mol": -92.9, "CCSD_T1_diagnostic": 0.0143, "B3LYP-D4_zero_point_energy_kJ_per_mol": 225.2, "symmetry_number": 1, "searched": {"relaxations by the learned potential": 176, "constitutions ranked by DFT": 5, "forms that DFT began to relax": 6}, "its_clusters_with_outer_waters": [{"hydrogen_bonds_given_to_the_outer_waters": 1, "hydrogen_bonds_taken_from_them": 2, "ωB97M-V_charge_on_them_e": -0.13, "B3LYP-D4_bonds_to_the_centre_Å": {"ring N of C₃H₄N₂": [2.022], "OH": [2.025]}, "ωB97M-V_chemical_potential_less_that_with_no_outer_waters_kJ_per_mol": 6.5}]}, {"species": "C₃H₃N₂⁻", "spin": "singlet", "ωB97M-V_most_negative_donor's_charge_e": -0.58, "ωB97M-V_levels_eV": {"highest filled": -7.769, "lowest empty": 1.489}, "ωB97M-V_dipole_D": 1.73, "ωB97M-V_SMD_solvation_energy_kJ_per_mol": -265.9, "CCSD_T1_diagnostic": 0.0125, "B3LYP-D4_zero_point_energy_kJ_per_mol": 152.1, "symmetry_number": 2, "searched": {"relaxations by the learned potential": 132, "constitutions ranked by DFT": 1, "forms that DFT began to relax": 1}, "its_clusters_with_outer_waters": [{"hydrogen_bonds_given_to_the_outer_waters": 0, "hydrogen_bonds_taken_from_them": 4, "ωB97M-V_charge_on_them_e": -0.36, "ωB97M-V_chemical_potential_less_that_with_no_outer_waters_kJ_per_mol": 6.2}, {"hydrogen_bonds_given_to_the_outer_waters": 0, "hydrogen_bonds_taken_from_them": 4, "ωB97M-V_charge_on_them_e": -0.37, "ωB97M-V_chemical_potential_less_that_with_no_outer_waters_kJ_per_mol": -1.5}, {"hydrogen_bonds_given_to_the_outer_waters": 0, "hydrogen_bonds_taken_from_them": 4, "ωB97M-V_charge_on_them_e": -0.36, "ωB97M-V_chemical_potential_less_that_with_no_outer_waters_kJ_per_mol": -8.1}]}, {"species": "[Au(C₃H₃N₂)₂]⁻", "spin": "singlet", "coordination_number": 2, "shape": "linear", "bonds_to_the_centre": [{"donor": "ring N of C₃H₃N₂", "B3LYP-D4_lengths_Å": [2.026, 2.026], "ωB97M-V_bond_orders": [0.42, 0.42]}], "ωB97M-V_charges_e": {"Au": 0.43, "C₃H₃N₂, on average": -0.72}, "ωB97M-V_levels_eV": {"highest filled": -8.311, "lowest empty": 1.298}, "ωB97M-V_dipole_D": 2.34, "ωB97M-V_SMD_solvation_energy_kJ_per_mol": -194.4, "CCSD_T1_diagnostic": 0.0129, "B3LYP-D4_zero_point_energy_kJ_per_mol": 317.0, "symmetry_number": 2, "searched": {"relaxations by the learned potential": 220, "constitutions ranked by DFT": 4, "forms that DFT began to relax": 8}, "B3LYP-D4_harmonic_wavenumbers_cm⁻¹": "16 42 43 150 151 245 253 254 292 650 651 666 666 764 765 839 840 865 865 926 926 994 998 1085 1087 1116 1116 1210 1212 1258 1258 1316 1316 1358 1358 1501 1504 1516 1516 3220 3220 3232 3232 3256 3256", "B3LYP-D4_atoms_Å": "Au 0.000 0.000 0.000; C 3.424 -1.801 1.648; C 2.330 -1.824 0.805; N 1.680 -0.615 0.951; C 2.406 0.076 1.868; N 3.465 -0.598 2.316; H 4.174 -2.577 1.807; H 1.970 -2.593 0.124; H 2.131 1.081 2.191; C -3.107 1.499 -2.405; C -1.765 1.307 -2.142; N -1.681 0.612 -0.952; C -2.966 0.418 -0.555; N -3.859 0.935 -1.398; H -3.566 2.006 -3.254; H -0.879 1.605 -2.699; H -3.217 -0.110 0.365", "its_clusters_with_outer_waters": [{"hydrogen_bonds_given_to_the_outer_waters": 0, "hydrogen_bonds_taken_from_them": 3, "ωB97M-V_charge_on_them_e": -0.31, "B3LYP-D4_bonds_to_the_centre_Å": {"ring N of C₃H₃N₂": [2.024, 2.026]}, "ωB97M-V_chemical_potential_less_that_with_no_outer_waters_kJ_per_mol": 1.2}], "the_first_cluster's_B3LYP-D4_atoms_Å": "Au 0.000 0.000 0.000; C 2.590 -2.434 2.242; C 1.630 -2.263 1.268; N 1.331 -0.915 1.220; C 2.115 -0.331 2.157; N 2.889 -1.210 2.796; H 3.076 -3.351 2.572; H 1.143 -2.984 0.615; H 2.103 0.740 2.358; C -2.350 1.801 -2.989; C -1.142 1.324 -2.524; N -1.343 0.895 -1.225; C -2.647 1.122 -0.961; N -3.295 1.670 -1.994; H -2.593 2.222 -3.963; H -0.169 1.265 -3.006; H -3.114 0.871 -0.011; O -2.289 -1.705 -3.284; H -3.204 -1.754 -3.663; H -2.043 -0.766 -3.341; O 3.537 2.041 5.198; H 3.689 2.520 4.370; H 3.922 1.142 5.042; O -4.977 2.372 1.629; H -4.041 2.147 1.742; H -5.034 2.775 0.725; O -4.880 -1.892 -4.201; H -5.234 -1.086 -3.764; H -5.240 -2.626 -3.652; O -5.861 -3.750 -2.328; H -6.812 -3.919 -2.405; H -5.780 -3.038 -1.647; O 4.510 -0.496 4.799; H 3.928 -0.806 4.022; H 5.416 -0.488 4.454; O -5.359 -1.594 -0.668; H -4.395 -1.795 -0.575; H -5.412 -0.938 -1.405; O -2.710 -2.344 -0.649; H -2.501 -2.109 -1.589; H -2.101 -1.800 -0.124; O -7.543 1.596 -1.149; H -7.360 1.082 -0.319; H -8.505 1.697 -1.208; O -6.644 0.220 1.026; H -5.993 0.907 1.302; H -6.121 -0.456 0.536; O -5.315 3.323 -0.931; H -4.633 2.781 -1.405; H -6.158 2.849 -1.089; O -5.629 0.308 -2.690; H -6.403 0.770 -2.299; H -4.843 0.870 -2.464"}], "run_times": ["a search by a learned potential (OrbMol-v2, with a cheap continuum), with single points and forces by B3LYP-D4 in C-PCM water in PySCF (15 atoms): 204 s on 8 vCPUs (AMD EPYC).", "relaxation of the likeliest forms by B3LYP-D4 in C-PCM water, in PySCF, 2 runs (15 to 20 atoms): 195 to 435 s each on 8 vCPUs (AMD EPYC).", "a search by a learned potential (OrbMol-v2, with a cheap continuum), with single points by B3LYP-D4 in C-PCM water in PySCF, 2 runs (3 to 8 atoms): 18 to 59 s each on 8 vCPUs (AMD EPYC).", "relaxation of the likeliest forms by B3LYP-D4 in C-PCM water, in PySCF, 2 runs (3 to 8 atoms): 17 to 31 s each on 4 vCPUs (AMD EPYC).", "vibrations by B3LYP-D4 in C-PCM water, in PySCF, 3 runs (3 to 12 atoms): 5 to 308 s each on 4 vCPUs (AMD EPYC).", "def2-TZVPD single points in PySCF, in four functionals in SMD water, and in ωB97M-V also in C-PCM and a vacuum, 5 runs (3 to 17 atoms): 11 to 510 s each on 4 vCPUs (AMD EPYC, Intel Xeon).", "a search for forms with more bound waters by a learned potential (OrbMol-v2, with a cheap continuum), with single points by B3LYP-D4 in C-PCM water in PySCF, 2 runs (15 to 20 atoms): 34 to 87 s each on 8 vCPUs (AMD EPYC).", "a search of outer waters by a learned potential (OrbMol-v2, with a cheap continuum), 5 runs (44 to 53 atoms): 441 to 737 s each on 32 vCPUs (AMD EPYC, Intel Xeon).", "relaxation with outer waters by B3LYP-D4 in C-PCM water, in PySCF, 5 runs (44 to 53 atoms): 346 to 1,836 s each on 16 vCPUs (AMD EPYC, Intel Xeon).", "vibrations with outer waters by B3LYP-D4 in C-PCM water, in PySCF, 7 runs (44 to 53 atoms): 1,085 to 2,648 s each on 32 vCPUs (AMD EPYC, Intel Xeon).", "def2-TZVPD single points in PySCF, in three functionals in SMD water, 4 runs (44 to 48 atoms): 520 to 821 s each on 16 vCPUs (AMD EPYC).", "a search by a learned potential (OrbMol-v2, with a cheap continuum), with single points and forces by B3LYP-D4 in C-PCM water in PySCF (20 atoms): 318 s on 16 vCPUs (AMD EPYC).", "vibrations by B3LYP-D4 in C-PCM water, in PySCF (17 atoms): 269 s on 16 vCPUs (AMD EPYC).", "def2-TZVPD single points in PySCF, in three functionals in SMD water (53 atoms): 688 s on 32 vCPUs (AMD EPYC).", "ωB97M-V/def2-QZVPPD single point in SMD water, in PySCF, 3 runs (3 to 12 atoms): 8 to 114 s each on 4 vCPUs (AMD EPYC).", "ωB97M-V/def2-QZVPPD single point in SMD water, in PySCF (17 atoms): 193 s on 8 vCPUs (Intel Xeon)."]}